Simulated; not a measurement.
{"formula": "Rb6InP3S14", "space_group": "C2/c", "property": "doping limits", "method": {"name": "r²SCAN+rVV10 supercells of the charged native defects, at one k-point, corrected for their size, and set against HSE06's band edges", "program": "VASP 6.6.1, with our DFT code for the band edges and the permittivity, and pydefect 0.10.1 for the correction", "known_error": "Where two crystals' limits differed by 0.75 eV or more, the one with the lower value had reached the higher measured carrier density in 26 of 26 p-type pairs, mostly against three oxides, and 36 of 47 n-type ones, and in wide gaps the limits can be too hopeful by 0.7 eV or more."}, "notes": ["A limit is the Fermi level at which the first of these native defects costs nothing, and says nothing of whether a dopant dissolves or is shallow.", "The remaining notes are on the crystal's structure and ground state.", "The gap in r²SCAN+rVV10 is typically 20 to 30% too narrow, by our tests."], "caution": "Some of these results are doubtful; see the notes after them.", "structure": {"cell": {"a": 19.552, "b": 10.961, "c": 12.952, "beta": 107.24}, "sites": [["Rb", "8f", 0.0932, 0.118, 0.0877], ["Rb", "8f", 0.1171, 0.3183, 0.4891], ["Rb", "8f", 0.215, 0.1143, 0.852], ["In", "4e", 0, 0.632, 0.25], ["P", "4e", 0, 0.943, 0.25], ["P", "8f", 0.1938, 0.4678, 0.8294], ["S", "8f", 0.0435, 0.1756, 0.66], ["S", "8f", 0.0428, 0.4803, 0.1288], ["S", "8f", 0.075, 0.0473, 0.3519], ["S", "8f", 0.1257, 0.3921, 0.239], ["S", "8f", 0.1302, 0.3747, 0.9052], ["S", "8f", 0.2325, 0.3621, 0.7343], ["S", "8f", 0.233, 0.0707, 0.5667]], "relaxed_in": "r²SCAN+rVV10", "starting_structure": "a measured one from the Crystallography Open Database"}, "values": {"host_band_gap_eV": 3.06, "p_type_limit_above_valence_band_eV": null, "n_type_limit_below_conduction_band_eV": 1.11, "growth_for_these_limits": "the best for each doping"}, "ground_state": {"method": "r²SCAN+rVV10", "program": "our DFT code", "energy_above_hull_meV_per_atom": 0, "magnetic_order": "none"}, "notes_on_the_results": {"notes": ["The limits are from vacancies of Rb, In, P and S; the vacancies of whole PS₄ and PS₅ groups; interstitial Rb, In, P and S; the antisites Rb on In, Rb on P, Rb on S, In on Rb, In on P, In on S, P on Rb, P on In, P on S, S on Rb, S on In and S on P. Of the sites of S, only three were calculated. Net charges are in brackets, with any spin. The elements' usual charges are no guide here, so each is taken with its electrons paired at growing charges of both signs, up to one that is too great for it, and beyond 4 only as far as its ions' full charges lead. One that involves only Rb keeps its usual charge, though. Unpaired electrons are tried where one of those states has a level for them. A listed state needn't be the defect's stable one anywhere in the gap, and at a high charge may include carriers that the host traps beside it. A defect that rebuilds its bonds in a way that wasn't calculated may cost less, which would make a limit too hopeful. No group was calculated as an interstitial. The supercell has 48 atoms, and its images lie 11.0 Å apart. There, at one mean-value k-point, away from Γ, VASP relaxed 397 defect structures with PBEsol, and then, with r²SCAN+rVV10, each defect's best at each charge that it held. A relaxation stops, often at its first step in the second functional, once it is predicted to gain under 4 meV more in the first or 8 meV in the second, and that gain is counted. One that runs out of steps may have up to 50 meV left. The size correction (after Kumagai and Oba) uses a static permittivity of 6.1 to 8.3 by axis.", "Aligned by the mean electrostatic potential, HSE06's valence-band top lies 0.42 eV below r²SCAN+rVV10's, and its conduction-band bottom 0.24 eV above r²SCAN+rVV10's, whose gap is 2.40 eV with the supercell's settings. The chemical potentials are bounded by the crystal's competing phases, calculated in our DFT code with r²SCAN+rVV10 at 0 K. Any lower form of its own formula is ignored.", "p-type limit: not settled, since the whole cell rearranged around the S vacancy (4+), one form of interstitial P (3+), interstitial S (4+), Rb on In (2+), Rb on In (4+), one form of Rb on S (3+), In on Rb (4+), In on P (4+), P on Rb (4+), P on In (4+), one form of S on Rb (+) and one form of S on Rb (3+), which might pin first. The structures that did settle put it at −0.12 eV or more, counted from the valence-band top into the gap. Only with the Fermi level at that value would the P vacancy (+) and In on Rb (2+) cost nothing. This is with chemical potentials, counted from the elements at 0 K, of −2.65 eV for Rb, −2.13 eV for In, −1.34 eV for P and −0.08 eV for S, in equilibrium with solid Rb₄P₂S₉ (structure by analogy) and solid Rb₃PS₄ from the Materials Project. The limit depends on how stable solid Rb₄P₂S₉ really is, for which only a predicted structure was used.", "In that growth, with the Fermi level at the valence-band top, the formation energies, in the order in which the donors would pin it, are 0.12 eV for the P vacancy (+), 0.24 eV for In on Rb (2+), 0.27 eV for interstitial S (2+), 0.38 eV for the S vacancy (2+), 0.33 eV for interstitial S (+, spin 1/2), 0.36 eV for Rb on S (+), 1.20 eV for S on Rb (3+), 1.21 eV for the PS₅ vacancy (3+), 0.42 eV for interstitial Rb (+), 1.30 eV for Rb on S (3+), 0.94 eV for P on Rb (2+), 1.41 eV for the PS₄ vacancy (3+), 1.05 eV for S on Rb (2+, spin 1/2), 0.53 eV for the S vacancy (+, spin 1/2), 1.07 eV for P on In (2+), 0.55 eV for S on P (+), 1.85 eV for interstitial In (3+), 1.97 eV for In on S (3+), 0.67 eV for S on Rb (+), 2.23 eV for interstitial P (3+), 1.66 eV for Rb on S (2+, spin 1/2), 3.46 eV for Rb on P (4+, spin 1), 2.62 eV for S on In (3+), 1.79 eV for S on In (2+, spin 1/2), 1.88 eV for In on P (2+), 1.89 eV for In on S (2+, spin 1/2), 4.82 eV for Rb on P (5+, spin 3/2), 1.00 eV for In on Rb (+, spin 1/2), 3.06 eV for Rb on P (3+, spin 1/2), 2.06 eV for the PS₅ vacancy (2+, spin 1/2), 2.12 eV for interstitial P (2+, spin 1/2), 2.21 eV for the PS₄ vacancy (2+, spin 1/2), 2.28 eV for interstitial In (2+, spin 1/2), 1.23 eV for S on In (+), 1.26 eV for the In vacancy (+), 1.29 eV for P on In (+, spin 1/2), 1.39 eV for P on S (+), 1.63 eV for interstitial In (+), 1.80 eV for In on P (+, spin 1/2), 1.92 eV for interstitial P (+), 1.97 eV for P on Rb (+, spin 1/2), 2.11 eV for In on S (+), 2.82 eV for the PS₅ vacancy (+) and 2.95 eV for the PS₄ vacancy (+). Where a defect costs more at a greater charge, by these energies it never takes that charge with the Fermi level in the gap. For interstitial P (5+), Rb on P (2+), In on S (5+), P on S (3+) and P on S (5+) there is only a rough estimate from PBEsol, by which each would pin the Fermi level later. Around the P vacancy (+), one S atom nearby moves 1.4 Å towards the site, and then has 2 S at 2.05 to 2.07 Å, while one other S atom moves 1.4 Å towards the site, and 4 atoms have between them formed 3 S–S bonds of 2.05 to 2.07 Å.", "n-type limit: 1.11 eV, counted from the conduction-band bottom into the gap. With the Fermi level there, the Rb vacancy (−) costs nothing. This is in the growth that favours n-type doping most, with chemical potentials, counted from the elements at 0 K, of −2.59 eV for Rb, −1.73 eV for In, −1.08 eV for P and −0.19 eV for S, in equilibrium with solid RbIn₃S₅ from the Materials Project, solid Rb₃PS₄ from the Materials Project and solid RbInS₂ from the Materials Project.", "In that growth, with the Fermi level at the conduction-band bottom, the formation energies, in the order in which the acceptors would pin it, are −1.11 eV for the Rb vacancy (−), −1.55 eV for Rb on In (2−), −2.38 eV for Rb on In (4−), −0.56 eV for the In vacancy (−), −1.01 eV for the In vacancy (2−, spin 1/2), −1.51 eV for the In vacancy (3−), −0.77 eV for the S vacancy (2−), −0.74 eV for In on P (2−), −0.32 eV for the S vacancy (−, spin 1/2), −0.63 eV for interstitial S (2−), −0.89 eV for S on Rb (3−), −1.07 eV for In on P (4−), −0.26 eV for S on In (−), −0.53 eV for interstitial S (3−, spin 1/2), −0.68 eV for the S vacancy (4−), −0.49 eV for S on In (3−), −0.14 eV for S on Rb (−), −0.26 eV for S on Rb (2−, spin 1/2), −0.37 eV for P on S (3−), −0.20 eV for S on P (2−, spin 1/2), −0.20 eV for S on P (3−), −0.24 eV for S on Rb (4−, spin 1/2), −0.09 eV for S on In (2−, spin 1/2), −0.08 eV for P on In (2−), −0.10 eV for the P vacancy (3−), −0.02 eV for Rb on In (−, spin 1/2), 0.09 eV for interstitial S (4−), 0.08 eV for the P vacancy (2−, spin 1/2), 0.35 eV for the S vacancy (5−, spin 1/2), 0.36 eV for P on S (4−, spin 1/2), 0.33 eV for In on Rb (3−, spin 1/2), 0.27 eV for In on Rb (2−), 0.26 eV for the P vacancy (−), 0.83 eV for In on S (3−), 1.80 eV for the P vacancy (5−), 1.69 eV for the P vacancy (4−, spin 1/2), 0.51 eV for P on S (−), 0.58 eV for S on P (−), 0.66 eV for interstitial S (−, spin 1/2), 2.99 eV for Rb on P (4−), 0.80 eV for In on P (−, spin 1/2), 0.89 eV for P on In (−, spin 1/2), 1.96 eV for Rb on P (2−), 1.98 eV for P on Rb (2−), 3.51 eV for Rb on P (3−, spin 1/2), 1.29 eV for Rb on S (−), 1.35 eV for interstitial P (−), 1.81 eV for In on S (−), 2.37 eV for Rb on P (−, spin 1/2) and 2.63 eV for interstitial In (−). Where a defect costs more at a greater charge, by these energies it never takes that charge with the Fermi level in the gap. For a lower form of the P vacancy (5−), the PS₄ vacancy (−), the PS₄ vacancy (3−), the PS₅ vacancy (−), the PS₅ vacancy (3−), interstitial In (3−), interstitial P (3−), interstitial S (5−), a lower form of Rb on P (2−), a lower form of Rb on P (4−), Rb on S (3−), In on Rb (4−), In on S (4−), a lower form of P on Rb (2−), P on Rb (4−), P on Rb (3−), P on In (4−), a lower form of S on In (3−), S on In (5−), S on P (5−) and S on P (7−) there is only a rough estimate from PBEsol, by which each would pin the Fermi level later. Around the Rb vacancy (−), its 10 nearest S (at first 3.48 to 4.16 Å away) move by up to 0.2 Å outwards, and its 2 nearest P (at first 3.70 to 4.09 Å away) move about 0.1 Å outwards.", "HSE06 often falls short in a gap this wide. DD-RSH-CAM, a hybrid whose exact exchange follows the crystal's screening in r²SCAN, puts the band edges 4.2 eV apart, by our DFT code and without spin–orbit coupling. With its edges in place of HSE06's, the same defects would give an n-type limit of 1.63 eV. In our tests on four oxides and nitrides, published n-type limits lay within about 0.2 eV of DD-RSH-CAM's, and three p-type ones between the two hybrids'.", "The In vacancy (3+), the In vacancy (2+), the P vacancy (3+), the P vacancy (2+), the PS₅ vacancy (5+), the PS₅ vacancy (4+), P on S (7+), P on S (6+), S on P (3+) and S on P (2+) are left out, since each doesn't hold that charge here, and takes electrons from the valence band or from distant atoms. The S vacancy (3−), Rb on In (3−), In on Rb (−), In on P (3−), In on S (2−), P on Rb (−) and P on S (2−) are left out, since each doesn't hold that charge here, and gives electrons to the conduction band or to distant atoms. Whether a defect holds a charge was tested only in PBEsol or r²SCAN, so a state that is left out might be held with the Fermi level between r²SCAN's band edge and HSE06's. A hole or an electron in a wide orbital that is made of a band's own states is taken to move with that band's edge from r²SCAN to HSE06. The formation energies above include that change, which is 0.42 eV for Rb on P (5+, spin 3/2), 0.84 eV for S on In (3+) and 0.42 eV for S on In (2+, spin 1/2)."]}, "run_times": {"this_property": ["Our DFT code, r²SCAN single point, 2 runs (48 atoms): 12 s (15 k-points) and 24 s (30 k-points) on 16 vCPUs (AMD EPYC).", "Our DFT code, r²SCAN single point with band energies, 4 runs (48 atoms): from 16 s (15 k-points, bands at 6 k-points) to 37 s (18 k-points, bands at 4 k-points) on 16 vCPUs, summing to 1.8 min.", "Our DFT code, HSE06 single point with band energies (48 atoms, 4 k-points, bands at 1 k-point): 5.2 min on 32 vCPUs (Intel Xeon).", "Our DFT code, r²SCAN DFPT Γ-point phonons, permittivity and Born charges with their ground state (48 atoms, 15 k-points, further k-points of its own for the field's response): 9.5 min on 16 vCPUs (Intel Xeon).", "pydefect, finite-size charge corrections, 495 runs: 1 to 3 s each on 4 vCPUs, summing to 20 min.", "Our DFT code, r²SCAN DFPT permittivity and Born charges with their ground state (48 atoms, 15 k-points, further k-points of its own for the field's response): 2.7 min on 16 vCPUs (Intel Xeon).", "Our DFT code, RPA@r²SCAN dielectric matrix at one q-point with its ground state (48 atoms, 1 k-point, 5,529 empty bands, 100 eV screening cutoff): 13 min on 16 vCPUs (Intel Xeon).", "Our DFT code, DD-RSH-CAM single point (48 atoms, 4 k-points): 2.5 min on 32 vCPUs (AMD EPYC).", "Our DFT code, DD-RSH-CAM's screened stand-in single point with band energies (48 atoms, 4 k-points, bands at 1 k-point): 7.0 min on 32 vCPUs (Intel Xeon).", "Its runs, timed or not, include those on the perfect crystal, and any on an element, but not those behind its hull of competing phases."]}}